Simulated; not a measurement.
{"formula": "CdZn3Se4", "space_group": "P-4m2", "property": "point defect", "of": {"defect": "Se on Zn's site", "site": ["Zn", "1d", 0, 0, 0.5]}, "method": {"name": "HSE06 supercell at one k-point, with the atoms held where r²SCAN+rVV10 left them after a search in PBEsol, and corrected for its size", "program": "VASP 6.6.1, with our DFT code for the band gap and the permittivities, and pydefect 0.10.1 for the correction", "known_error": "This sort of defect wasn't checked systematically, but donors' levels deeper than 0.1 eV were 0.3 eV from measured ones on average, and anion vacancies' 0.5 eV."}, "notes": ["Charges from +4 to −2 were calculated, in a supercell of 64 atoms whose images lie 11.5 Å apart. There, at one mean-value k-point, away from Γ, VASP relaxed 26 defect structures with PBEsol, and then, with r²SCAN+rVV10, the best at each charge that the defect held. A relaxation stops, often at its first step in the second functional, once it is predicted to gain under 4 meV more in the first or 8 meV in the second, and that gain is counted. One that runs out of steps may have up to 50 meV left. The size correction (after Kumagai and Oba) uses a static permittivity of 9.5 to 9.6 by axis. Of two sites it is on the one that is lowest at a charge of +4, by 0.09 eV in PBEsol. Its other charges were started only there, and on another site its levels may differ.", "Only the nearest neighbours are listed, so longer bonds may be left out.", "The remaining notes are on the crystal's structure and ground state.", "The gap in r²SCAN+rVV10 is typically 20 to 30% too narrow, by our tests."], "caution": "Some of these results are doubtful; see the notes after them.", "structure": {"cell": {"a": 4.051, "c": 11.604}, "sites": [["Cd", "1a", 0, 0, 0], ["Zn", "1d", 0, 0, 0.5], ["Zn", "2f", 0.5, 0.5, 0.2616], ["Se", "2g", 0, 0.5, 0.1432], ["Se", "2g", 0, 0.5, 0.6192]], "relaxed_in": "r²SCAN+rVV10", "starting_structure": "a calculated one from the Alexandria database"}, "values": {"host_band_gap_eV": 2.11, "stable_charges": [2, 1, 0, -2], "further_charges_may_be_stable": true, "transition_levels": [{"charges": "+2/+1", "above_valence_band_eV": 0.15, "below_conduction_band_eV": 1.96}, {"charges": "+1/0", "above_valence_band_eV": 0.58, "below_conduction_band_eV": 1.53}, {"charges": "0/-2", "above_valence_band_eV": 1.82, "below_conduction_band_eV": 0.29}]}, "ground_state": {"method": "r²SCAN+rVV10", "program": "our DFT code", "energy_above_hull_meV_per_atom": 10, "magnetic_order": "none"}, "notes_on_the_results": {"notes": ["VASP then ran HSE06 on five of the defect's structures and on the perfect cell, with the atoms held. Those are the states that were stable in r²SCAN or might become so, and the hybrid hasn't tested any other charge. The valence-band top is the perfect cell's highest level, moved by r²SCAN's step from its k-point to the true top, and the gap of 2.1 eV is HSE06's by our DFT code.", "As the Fermi level rises through the gap, the defect's charge goes from +2 to +1, then 0, then −2. (+2/+1) lies 0.15 eV above the valence-band top and 1.96 eV below the conduction-band bottom. (+1/0) lies 0.58 eV above the valence-band top and 1.53 eV below the conduction-band bottom. (0/−2) lies 1.82 eV above the valence-band top and 0.29 eV below the conduction-band bottom. It takes more than one electron at once, but there the charge −1 lies 0.02 eV higher, so near that a negative U isn't shown.", "Counting from the valence-band top, the study from r²SCAN+rVV10's energies, in the same gap, has (+2/+1) at 0.16 eV; (+1/0) at 0.63 eV; (0/−1) at 1.69 eV; (−1/−2) at 1.73 eV.", "At a charge of +2, it has 4 Se at 2.50 to 2.66 Å, where Zn had 4 Se at 2.45 Å. At a charge of +1, with one unpaired electron and 85% of the atoms' spin on two Se, it has 4 Se at 2.53 to 3.04 Å, where Zn had 4 Se at 2.45 Å, and lies 0.6 Å off the site. At a charge of 0, it has 3 Se at 2.53 to 2.57 Å, where Zn had 4 Se at 2.45 Å (of which 1 Se is now 3.31 Å away), and lies 0.9 Å off the site. At a charge of −2, it has 2 Se at 2.48 to 2.79 Å and 2 Zn at 2.49 to 2.60 Å, where Zn had 4 Se at 2.45 Å (of which 2 Se are now 3.47 Å away), and lies 1.6 Å off the site, and one Se atom has moved 1.2 Å away from the defect's site.", "That near the valence-band top, and at so high a charge, (+2/+1) may not lie in the gap at all, given the error of the correction for the cell's size. That near the conduction-band bottom, and at so high a charge, (0/−2) may not lie in the gap at all, given the error of the correction for the cell's size."]}, "run_times": {"this_property": ["Our DFT code, r²SCAN single point, 2 runs (8 atoms): 9 s (50 k-points) and 14 s (196 k-points) on 4 vCPUs (AMD EPYC).", "Our DFT code, r²SCAN single point with band energies, 3 runs (8 atoms): from 7 s (50 k-points, bands at 3 k-points) to 16 s (50 k-points, bands at 58 k-points) on 4 vCPUs (AMD EPYC), summing to 33 s.", "Our DFT code, HSE06 single point (8 atoms, 50 k-points): 25 s on 16 vCPUs (AMD EPYC).", "Our DFT code, r²SCAN DFPT Γ-point phonons, permittivity and Born charges with their ground state (8 atoms, 100 k-points, 324-point k-mesh for the density and further k-points of its own for the field's response): 54 s on 16 vCPUs (AMD EPYC).", "pydefect, finite-size charge corrections, 28 runs: 2 to 3 s each on 4 vCPUs, summing to 62 s.", "Its runs, timed or not, include those on the perfect crystal, and the semilocal search for the defect's structures."]}}